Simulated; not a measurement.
{"formula": "BaTaVO6", "space_group": "P3", "property": "Seebeck coefficient against doping and temperature", "of": {"carriers": "holes"}, "method": {"name": "Boltzmann equation at a constant relaxation time, on HSE06's bands with spin–orbit coupling, as our own script fitted them to its levels and r²SCAN's", "program": "The DFT code and BoltzTraP2 26.3.1", "known_error": "In our only tests with gaps over 1 eV in r²SCAN, on three oxides and TiCoSb, whose gaps reach 2.2 eV, it fell short of all 14 measured coefficients, typically by a third."}, "notes": ["BoltzTraP2 interpolated the bands from 84 k-points that symmetry leaves distinct, and misses further points near the edges by about 2 meV.", "Each mass is that of one parabolic band with as many holes and the same conductivity or Seebeck coefficient.", "The values without an axis are for grains of all orientations side by side.", "While one sign of carrier conducts, the coefficient depends on how the relaxation time changes with energy, and not on its length. The second set of values has scattering in proportion to the density of states, which in doped crystals missed measurements by more, nearly always falling short, and sometimes had the wrong sign.", "Doping only moves the Fermi level in the static crystal's bands, which is crude at 10²¹ per cm³. Phonon drag and polarons are left out, and whether the crystal can be so doped or so heated isn't calculated.", "The remaining notes are on the crystal's structure and ground state.", "In our tests on thirteen oxides of pentavalent V, the gap in r²SCAN was from 13% narrower than the measured one to 30% wider, and more often wider."], "caution": "Some of these results are doubtful; see the notes after them.", "structure": {"cell": {"a": 5.196, "c": 5.696}, "sites": [["Ba", "1a", 0, 0, 0], ["Ta", "1b", "1/3", "2/3", 0.4582], ["V", "1c", "2/3", "1/3", 0.5405], ["O", "3d", 0.398, 0.0158, 0.3049], ["O", "3d", 0.4083, 0.3977, 0.6917]], "relaxed_in": "r²SCAN", "starting_structure": "a calculated one from the Alexandria database"}, "values": {"net_doping_per_cm3": [1e+18, 1e+19, 1e+20, 1e+21], "seebeck_coefficient_microvolt_per_K": {"300 K": [606, 410, 230, 135], "600 K": [772, 574, 380, 207], "900 K": [835, 637, 440, 248]}, "seebeck_coefficient_with_scattering_by_density_of_states_microvolt_per_K": {"300 K": [518, 321, 133, 6], "600 K": [643, 444, 250, 81], "900 K": [724, 526, 329, 145]}, "seebeck_coefficient_by_axis_microvolt_per_K": {"a": {"300 K": [610, 414, 233, 135], "600 K": [773, 575, 380, 206], "900 K": [834, 636, 438, 247]}, "c": {"300 K": [597, 401, 223, 135], "600 K": [771, 573, 379, 209], "900 K": [838, 639, 442, 251]}}, "conductivity_over_relaxation_time_1e18_per_ohm_m_s": {"300 K": [0.012, 0.12, 1.1, 8.9], "600 K": [0.0079, 0.079, 0.77, 6.7], "900 K": [0.0056, 0.056, 0.55, 5.1]}, "conductivity_over_relaxation_time_by_axis_1e18_per_ohm_m_s": {"a": {"300 K": [0.012, 0.12, 1.2, 9.5], "600 K": [0.0083, 0.083, 0.81, 7.1], "900 K": [0.0058, 0.058, 0.58, 5.4]}, "c": {"300 K": [0.011, 0.11, 1.0, 7.8], "600 K": [0.0071, 0.07, 0.69, 6.0], "900 K": [0.005, 0.05, 0.5, 4.6]}}, "fermi_level_below_the_valence_band_top_eV": {"300 K": [-0.11, -0.05, 0.01, 0.11], "600 K": [-0.32, -0.2, -0.08, 0.06], "900 K": [-0.55, -0.38, -0.2, -0.01]}, "conductivity_mass_in_electron_masses": {"300 K": [2.3, 2.3, 2.5, 3.2], "600 K": [3.6, 3.6, 3.7, 4.2], "900 K": [5.1, 5.1, 5.1, 5.5]}, "seebeck_mass_in_electron_masses": {"300 K": [2.4, 2.4, 2.7, 5.3], "600 K": [4.3, 4.3, 4.5, 5.1], "900 K": [4.7, 4.7, 4.7, 4.8]}, "highest_power_factor_over_relaxation_time_1e10_W_per_m_K2_s": {"300 K": 16, "600 K": 29, "900 K": 31}, "doping_at_that_power_factor_per_cm3": {"300 K": 1e+21, "600 K": 1e+21, "900 K": 1e+21}, "seebeck_coefficient_at_that_power_factor_microvolt_per_K": {"300 K": 135, "600 K": 207, "900 K": 248}, "gap_of_these_bands_eV": 4.06}, "ground_state": {"method": "r²SCAN", "program": "dft", "energy_above_hull_meV_per_atom": 78, "magnetic_order": "none"}, "notes_on_the_results": {"notes": ["The bands are r²SCAN's, corrected by a fit to HSE06's own levels at 44 k-points. Near the edges the fit misses a point that is left out of it by about 4 meV, on average.", "The bands have a gap of 4.06 eV, against a gap of 2.91 eV in r²SCAN with spin–orbit coupling.", "Within 0.3 eV of their top, the valence bands have maxima at Γ (one valley), at L (3 valleys, 0.12 eV lower), at a point near k = (0.67, −0.33, 0.17) (2 valleys, in one spin–orbit branch, 0.14 eV lower), at a point near k = (0.67, −0.33, 0.17) (2 valleys, in one spin–orbit branch, 0.16 eV lower) and further off at other points. Here k is in the reciprocal axes of the conventional cell. Valleys with a barrier of under 15 meV between them count as one. Where the coupling parts the spins, a valley that is named for a point may lie beside it.", "The highest power factor is sought among the dopings of 10¹⁷ to 10²¹ per cm³ that give the coefficient the carriers' own sign, and leave the Fermi level within 0.5 eV of the gap. At 300, 600 and 900 K it is still rising at one of those limits."]}, "run_times": {"this_property": ["r²SCAN+SOC single point with band energies, 4 runs (9 atoms, 81 k-points): from 11 s (bands at 14 k-points) to 17 s (bands at 60 k-points) on 16 vCPUs (Intel Xeon), summing to 60 s.", "Gaussian-process model of a hybrid's correction to the bands, 3 runs: 1 to 2 s each on 4 vCPUs (AMD EPYC), summing to 5 s.", "HSE06+SOC single point with band energies, 2 runs (9 atoms, 4×4×4 k-mesh, light settings): 4.0 min (bands at 12 k-points) and 4.4 min (bands at 18 k-points) on 16 vCPUs (Intel Xeon).", "BoltzTraP2, band interpolation and Boltzmann transport (9 atoms, 18 bands, 84 irreducible k-points): 11 s on 4 vCPUs (AMD EPYC).", "BoltzTraP2, band interpolation and search for valleys (9 atoms, 18 bands, 84 irreducible k-points): 4 s on 4 vCPUs (AMD EPYC).", "Together these used 2.5 vCPU-hours."]}}